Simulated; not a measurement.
{"series": "Ions by the loss of X from Ru(CO)4X2, in the gas", "what_changes": "the ligand X", "about": "These values are gathered from the members' own records, and the series may have further members that aren't given here. A pair of members is compared in the methods that have both. The methods disagree on it if two put it in opposite orders, each by more than any stated margin, and it's otherwise too close to tell if one is within that margin. Signs are counted likewise. A percentage is null where the mean size is within the margin. Agreement between methods doesn't show that they're right.", "quantities": [{"quantity": "the threshold at 0 K of dissociative attachment, with the electron on what is lost, in eV", "methods_and_checks": ["A threshold is the least energy that an electron has to bring for the parts at rest, with no barrier or resonance calculated, and a negative one means that the step gives out energy. Single points in PySCF, in a triple-zeta basis with diffuse functions (quadruple zeta for CCSD(T)), on ωB97X-D3(BJ) structures, with a shared spin–orbit shift and, unless the value is vertical, zero-point energy. A member may never have been made. Each ion has the lowest form that any start reached. Other isomers weren't searched for, and may lie lower. Thresholds of attachment aren't checked against measurements."], "members": [{"member": "e⁻ + RuH2(CO)4 → RuH(CO)4 + H⁻ (X = H)", "ωB97M-V": 2.36, "PBE0-D3(BJ)": 2.34, "r²SCAN-D4": 2.28, "B2GP-PLYP-D3(BJ)": 2.49}, {"member": "e⁻ + RuF2(CO)4 → RuF(CO)4 + F⁻ (X = F)", "ωB97M-V": 0.65, "PBE0-D3(BJ)": 0.53, "r²SCAN-D4": 0.66, "B2GP-PLYP-D3(BJ)": 0.44}, {"member": "e⁻ + RuCl2(CO)4 → RuCl(CO)4 + Cl⁻ (X = Cl)", "ωB97M-V": -0.39, "PBE0-D3(BJ)": -0.48, "r²SCAN-D4": -0.51, "B2GP-PLYP-D3(BJ)": -0.45}, {"member": "e⁻ + RuBr2(CO)4 → RuBr(CO)4 + Br⁻ (X = Br)", "ωB97M-V": -0.57, "PBE0-D3(BJ)": -0.65, "r²SCAN-D4": -0.7, "B2GP-PLYP-D3(BJ)": -0.57}, {"member": "e⁻ + RuI2(CO)4 → RuI(CO)4 + I⁻ (X = I)", "ωB97M-V": -0.76, "PBE0-D3(BJ)": -0.82, "r²SCAN-D4": -0.94, "B2GP-PLYP-D3(BJ)": -0.67}], "agreement": {"margin": 0.05, "all methods": {"on_each_member's_sign": {"agree": 5, "disagree": 0}, "on_each_pair's_order": {"agree": 10, "disagree": 0}}, "PBE0-D3(BJ) against ωB97M-V": {"on_each_member's_sign": {"agree": 5, "disagree": 0}, "on_each_pair's_order": {"agree": 10, "disagree": 0}, "mean_difference": -0.074, "mean_absolute_difference_as_percent_of_the_mean_size": 7.8, "mean_absolute_difference_in_changes_between_members_as_percent_of_their_mean_size": 3.1}, "r²SCAN-D4 against ωB97M-V": {"on_each_member's_sign": {"agree": 5, "disagree": 0}, "on_each_pair's_order": {"agree": 10, "disagree": 0}, "mean_difference": -0.1, "mean_absolute_difference_as_percent_of_the_mean_size": 11.0, "mean_absolute_difference_in_changes_between_members_as_percent_of_their_mean_size": 5.8}, "B2GP-PLYP-D3(BJ) against ωB97M-V": {"on_each_member's_sign": {"agree": 5, "disagree": 0}, "on_each_pair's_order": {"agree": 10, "disagree": 0}, "mean_difference": -0.01, "mean_absolute_difference_as_percent_of_the_mean_size": 10.4, "mean_absolute_difference_in_changes_between_members_as_percent_of_their_mean_size": 11.1}}}, {"quantity": "the threshold at 0 K of dissociative ionisation, in eV", "methods_and_checks": ["A threshold is the least energy that an electron has to bring for the parts at rest, with no barrier or resonance calculated, and a negative one means that the step gives out energy. Single points in PySCF, in a triple-zeta basis with diffuse functions (quadruple zeta for CCSD(T)), on ωB97X-D3(BJ) structures, with a shared spin–orbit shift and, unless the value is vertical, zero-point energy. A member may never have been made. Each ion has the lowest form that any start reached. Other isomers weren't searched for, and may lie lower. The check that follows covers only the members that are marked as within it. On 16 measured thresholds of dissociative ionisation (of halomethanes, three hydrides and three carbonyls), ωB97M-V is off by a mean of 0.25 eV (2.1%), which passes the limit of 3% that was set beforehand, as do its trends."], "members": [{"member": "e⁻ + RuH2(CO)4 → RuH(CO)4⁺ + H + 2 e⁻ (X = H)", "ωB97M-V": 9.89, "PBE0-D3(BJ)": 9.94, "r²SCAN-D4": 10.16, "B2GP-PLYP-D3(BJ)": 10.01}, {"member": "e⁻ + RuF2(CO)4 → RuF(CO)4⁺ + F + 2 e⁻ (X = F)", "ωB97M-V": 11.45, "PBE0-D3(BJ)": 11.38, "r²SCAN-D4": 11.7, "B2GP-PLYP-D3(BJ)": 11.47}, {"member": "e⁻ + RuCl2(CO)4 → RuCl(CO)4⁺ + Cl + 2 e⁻ (X = Cl)", "ωB97M-V": 10.72, "PBE0-D3(BJ)": 10.69, "r²SCAN-D4": 10.81, "B2GP-PLYP-D3(BJ)": 10.73}, {"member": "e⁻ + RuBr2(CO)4 → RuBr(CO)4⁺ + Br + 2 e⁻ (X = Br)", "ωB97M-V": 10.16, "PBE0-D3(BJ)": 10.22, "r²SCAN-D4": 10.32, "B2GP-PLYP-D3(BJ)": 10.28}, {"member": "e⁻ + RuI2(CO)4 → RuI(CO)4⁺ + I + 2 e⁻ (X = I)", "note": "The spin–orbit shift, which is only rough for a transition metal's ions, is 0.31 eV for this value.", "ωB97M-V": 9.62, "PBE0-D3(BJ)": 9.68, "r²SCAN-D4": 9.67, "B2GP-PLYP-D3(BJ)": 9.76}], "agreement": {"margin": 0.05, "all methods": {"on_each_member's_sign": {"agree": 5, "disagree": 0}, "on_each_pair's_order": {"agree": 10, "disagree": 0}}, "PBE0-D3(BJ) against ωB97M-V": {"on_each_member's_sign": {"agree": 5, "disagree": 0}, "on_each_pair's_order": {"agree": 10, "disagree": 0}, "mean_difference": 0.014, "mean_absolute_difference_as_percent_of_the_mean_size": 0.5, "mean_absolute_difference_in_changes_between_members_as_percent_of_their_mean_size": 7.8}, "r²SCAN-D4 against ωB97M-V": {"on_each_member's_sign": {"agree": 5, "disagree": 0}, "on_each_pair's_order": {"agree": 10, "disagree": 0}, "mean_difference": 0.164, "mean_absolute_difference_as_percent_of_the_mean_size": 1.6, "mean_absolute_difference_in_changes_between_members_as_percent_of_their_mean_size": 13.4}, "B2GP-PLYP-D3(BJ) against ωB97M-V": {"on_each_member's_sign": {"agree": 5, "disagree": 0}, "on_each_pair's_order": {"agree": 10, "disagree": 0}, "mean_difference": 0.082, "mean_absolute_difference_as_percent_of_the_mean_size": 0.8, "mean_absolute_difference_in_changes_between_members_as_percent_of_their_mean_size": 8.0}}}, {"quantity": "the threshold at 0 K of dissociative attachment, with the electron on what remains, in eV", "methods_and_checks": ["A threshold is the least energy that an electron has to bring for the parts at rest, with no barrier or resonance calculated, and a negative one means that the step gives out energy. Single points in PySCF, in a triple-zeta basis with diffuse functions (quadruple zeta for CCSD(T)), on ωB97X-D3(BJ) structures, with a shared spin–orbit shift and, unless the value is vertical, zero-point energy. A member may never have been made. Each ion has the lowest form that any start reached. Other isomers weren't searched for, and may lie lower. Thresholds of attachment aren't checked against measurements."], "members": [{"member": "e⁻ + RuH2(CO)4 → RuH(CO)4⁻ + H (X = H)", "note": "ωB97M-V lies 0.36 eV outside the other functionals' range for this value, so the main value is unsure. In smaller compounds of transition metals where it did so, CCSD(T) usually lay towards the others.", "ωB97M-V": 0.72, "PBE0-D3(BJ)": 0.35, "r²SCAN-D4": 0.25, "B2GP-PLYP-D3(BJ)": 0.14}, {"member": "e⁻ + RuF2(CO)4 → RuF(CO)4⁻ + F (X = F)", "note": "ωB97M-V lies 0.31 eV outside the other functionals' range for this value, so the main value is unsure. In smaller compounds of transition metals where it did so, CCSD(T) usually lay towards the others.", "ωB97M-V": 1.5, "PBE0-D3(BJ)": 1.12, "r²SCAN-D4": 1.19, "B2GP-PLYP-D3(BJ)": 0.88}, {"member": "e⁻ + RuCl2(CO)4 → RuCl(CO)4⁻ + Cl (X = Cl)", "ωB97M-V": 0.56, "PBE0-D3(BJ)": 0.27, "r²SCAN-D4": 0.18, "B2GP-PLYP-D3(BJ)": 0.01}, {"member": "e⁻ + RuBr2(CO)4 → RuBr(CO)4⁻ + Br (X = Br)", "ωB97M-V": -0.01, "PBE0-D3(BJ)": -0.18, "r²SCAN-D4": -0.29, "B2GP-PLYP-D3(BJ)": -0.41}, {"member": "e⁻ + RuI2(CO)4 → RuI(CO)4⁻ + I (X = I)", "ωB97M-V": -0.52, "PBE0-D3(BJ)": -0.65, "r²SCAN-D4": -0.83, "B2GP-PLYP-D3(BJ)": -0.84}], "agreement": {"margin": 0.05, "all methods": {"on_each_member's_sign": {"agree": 3, "disagree": 0, "too_close_to_tell": 2}, "on_each_pair's_order": {"agree": 10, "disagree": 0}}, "PBE0-D3(BJ) against ωB97M-V": {"on_each_member's_sign": {"agree": 4, "disagree": 0, "too_close_to_tell": 1}, "on_each_pair's_order": {"agree": 10, "disagree": 0}, "mean_difference": -0.268, "mean_absolute_difference_as_percent_of_the_mean_size": 40.5, "mean_absolute_difference_in_changes_between_members_as_percent_of_their_mean_size": 14.7}, "r²SCAN-D4 against ωB97M-V": {"on_each_member's_sign": {"agree": 4, "disagree": 0, "too_close_to_tell": 1}, "on_each_pair's_order": {"agree": 10, "disagree": 0}, "mean_difference": -0.35, "mean_absolute_difference_as_percent_of_the_mean_size": 52.9, "mean_absolute_difference_in_changes_between_members_as_percent_of_their_mean_size": 9.4}, "B2GP-PLYP-D3(BJ) against ωB97M-V": {"on_each_member's_sign": {"agree": 3, "disagree": 0, "too_close_to_tell": 2}, "on_each_pair's_order": {"agree": 10, "disagree": 0}, "mean_difference": -0.494, "mean_absolute_difference_as_percent_of_the_mean_size": 74.6, "mean_absolute_difference_in_changes_between_members_as_percent_of_their_mean_size": 16.4}}}]}